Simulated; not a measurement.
{"formula": "Sc2HfIr2", "space_group": "P-3m1", "property": "electric field gradients and quadrupole couplings", "method": {"name": "r²SCAN", "program": "dft", "known_error": "These runs use's own PAW data, which differ from the ground state's."}, "notes": ["The gradients are for atoms at rest. Vzz is the tensor's principal value of largest size. A coupling is the size of eQVzz/h, for the isotope's tabulated quadrupole moment Q (Stone, IAEA, INDC(NDS)-0833, 2021).", "Spin–orbit coupling is left out, which can move the gradients at and beside Hf and Ir. In our tests it moved some heavy elements' by next to nothing, and Bi's in Bi₂Se₃ by over half."], "caution": "Some of these results are doubtful; see the notes after them.", "structure": {"cell": {"a": 4.467, "c": 5.702}, "sites": [["Sc", "2d", "1/3", "2/3", 0.3453], ["Hf", "1a", 0, 0, 0], ["Ir", "2d", "1/3", "2/3", 0.8397]], "relaxed_in": "r²SCAN", "starting_structure": "a calculated one from the Alexandria database"}, "values": {"sites": {"Sc": {"Vzz_1e21_V_per_m2": -2.59, "asymmetry": 0.0, "isotope": "45Sc", "quadrupole_coupling_size_MHz": 13.8, "highest_NQR_line_MHz": 2.95}, "Hf": {"Vzz_1e21_V_per_m2": 24.5, "asymmetry": 0.0, "isotope": "177Hf", "quadrupole_coupling_size_MHz": 1994, "highest_NQR_line_MHz": 427}, "Ir": {"Vzz_1e21_V_per_m2": -8.91, "asymmetry": 0.0, "Vzz_axis": "along c (towards a neighbouring Sc)", "isotope": "191Ir", "quadrupole_coupling_size_MHz": 176, "highest_NQR_line_MHz": 87.9}}}, "ground_state": {"method": "r²SCAN", "program": "dft", "energy_above_hull_meV_per_atom": 33, "magnetic_order": "none"}, "notes_on_the_results": {"notes": ["By Löwdin's projections in the DFT code, Ir's d orbitals hold 8.11 electrons, and dxy + dx²−y² − (dxz + dyz)/2 − dz² is −0.05, with z along the axis of Vzz. These counts move charge from anions to cations, so they compare only between sites with like neighbours, and to about 0.03 electron. A positive imbalance makes Vzz more positive, but uneven p orbitals, which aren't counted, often outweigh it.", "The gradient at Ir is less sure than the known error says.", "At Sc and Hf, a coarser mesh of k-points may change the gradient by up to a quarter, or by 0.04 × 10²¹ V/m² where it is small."]}, "run_times": {"this_property": ["r²SCAN single point with electric field gradients (5 atoms, 3,888 k-points): 46 s on 4 vCPUs (Intel Xeon).", "r²SCAN single point with electric field gradients on a coarser k-mesh as a check (5 atoms, 2,156 k-points): 59 s on 4 vCPUs (Intel Xeon).", "r²SCAN single point (5 atoms, 972 k-points): 16 s on 4 vCPUs (AMD EPYC).", "Together these used 8.1 vCPU-minutes."]}}